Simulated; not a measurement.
{"film": "amorphous InGaZnO₄", "defect": "one added Cl", "series": "Added Cl atoms in amorphous InGaZnO₄, from site to site", "method": "Plane-wave PAW DFT in our DFT code, at the one k-point (¼, ¼, ¼) and at the film's own fixed lattice. r²SCAN found the structures, with the middle of a smooth cutoff at 330 eV in the searches and then at 540 eV. HSE06, DD-PBE0 and HISS are single points at those structures, at 510 eV. DD-PBE0 has 1/ε∞ = 0.276 of exact exchange, by the film's calculated ε∞, and HISS is a double range-separated hybrid. An even number of electrons was relaxed without spin, and then tested for a lower magnetic state in r²SCAN, but not in the hybrids. \"HSE06, relaxed\" is no single point, but has each structure converged again in HSE06. At each charge DFT relaxed starting structures about the site. Where a first round of those gave a form of the wanted sort, with an even number of electrons, a learned potential proposed more. The lowest form of that sort was taken, which needn't be the lowest in the cell. Where hops were searched, it then settled, step by step, into any lower minimum that it reaches with its charge kept, either over less than 0.2 eV or, if that minimum is no hop away, by a way no higher than its lowest hop. The film wasn't annealed about it. Only the ion Cl⁻ was searched, between the film's atoms or in the place of an O that it pushes out. The first starts lay within about 3.5 Å of the chosen O, and were followed wherever they relaxed to. A formation energy has the Fermi level at the same method's conduction edge, counts Cl from ½Cl₂ at rest, and has Kumagai and Oba's correction for a charge's images. The edges are from a 2×2×2 mesh through Γ. Electrons that spread over more than a quarter of the atoms are the band's, and give no value. Atoms' charges and spins, lengths and harmonic wavenumbers are r²SCAN's, the last with all but the defect's own atoms held. A free energy adds the ideal gases, those atoms' modes and an O₂'s spin states, less the chosen O's three modes for each O of the film that those atoms include or replace, and no other change in the film's vibrations or edges. To see whether the glass itself had relaxed, each of r²SCAN's forms was undone and relaxed, which can miss a gain. A form one hop away wasn't, and may include one. It's the end of a hop that was recorded, and others may end lower. In, Ga and Zn count as bonded to O, F or N within 2.65, 2.35 and 2.5 Å, and to Cl within 0.35 more. Two anions are bonded within 2.1 Å, or 2.3 with Cl. A metal's count of O leaves out an added O₂. Its bond to O is broken or made if it passes that length by 0.15 Å on both sides. Coordinates are in Å from the middle of the defect's anions, or from the O that has most of a lone hole, as are a form's distances to the chosen site and to other forms. The film's change leaves out any atom that is added or taken out, with its bonds.", "film's_making": "The film is modelled by 8 cubic, periodic and stoichiometric cells of 168 atoms, with no surface and no hydrogen of their own. A learned potential cooled each from a melt, at 10 K/ps from 1,900 to 700 K, at no pressure. r²SCAN relaxed the cells to zero pressure, though a cube keeps a shear stress of about 1 GPa, and aged them: it put a vacancy (neutral, and +2) or a proton at each O, or a hydride beside each metal atom, relaxed, undid that and relaxed again, and kept any form that was over 0.04 eV lower with no O–O or metal–metal bond. A wider search can still find lower ones. A sputtered or ALD film isn't made so, and its structure may differ.", "known_errors": "At 30 sites of ten such defects in three compositions, r²SCAN's search was repeated with up to twice the starts and other random shakes. Of their 55 forms, 51 kept their energy within 0.05 eV. The other four differed by 0.3 to 0.5 eV (20 to 35% of r²SCAN's mean gap), two each way, so a search can miss a lower form. In cells four times as large, relaxed again in r²SCAN at the lower cutoff and with no new search, 55 formation energies moved by 0.13 eV, and 39 levels by 0.12 (root mean squares; both about 9% of that gap). Those of charged added O, of two holes and of two trapped electrons moved by up to 0.5. At the same structures, 16 r²SCAN levels differed in VASP by 0.04 eV, and 47 formation energies by 0.08 (root mean squares; 3 and 6% of that gap).", "lab_check": "No energy or level of this defect in an amorphous film was compared with a measurement, so those and their trends with composition are unchecked. In crystals, the enthalpies of making ZnCl₂, GaCl₃ and InCl₃ from their metals' oxides and Cl₂, with O₂ given off, were compared with measured ones, at 298 K and with r²SCAN's harmonic modes. HSE06's were 0.06 eV off for each Cl (a root mean square; 25% of these small enthalpies), within our bar of 0.2 eV, r²SCAN's 28%, DD-PBE0's 24% and HISS's 9%. HSE06's changes between metals were off by 12% of the measured changes, within our bar of 50%. None has dispersion, which would lower these open crystals, so errors may cancel there. HSE06's gap of amorphous InGaZnO₄ is 21% under measured ones, and DD-PBE0's and HISS's are 8 to 9% over.", "cell": {"atoms": "In24 Ga24 Zn24 O96", "side_Å": 12.92, "film's_density_g/cm³": 5.84}, "site": "cell 3, site 110, an O that was chosen at random, apart from its cell's others", "cell's_gap_eV": {"r²SCAN": 1.26, "HSE06": 2.38, "DD-PBE0": 3.33, "HISS": 3.27, "HSE06, relaxed": 2.4}, "calculated_static_permittivity_in_the_correction": 13.1, "charges": [{"charge": "−1", "starting_structures": "45", "it_is": "a chloride ion", "its_anions": [{"atom": "Cl", "its_metals_(and_how_many_O_each_has)": "In at 2.58 Å (5 O)", "Bader_charge_e": -0.7}], "from_the_chosen_site_Å": 2.98, "film's_change": {"furthest_move": "O by 1.44 Å", "move_over_0.5_Å": "1 O", "bonds_broken": "1 In–O", "bonds_made": "1 Ga–O"}, "atoms_within_3.5_Å_xyz": "Cl 0.00 0.00 0.00; In 1.08 -1.97 -1.26; Ga 0.87 -2.22 1.66; Ga 1.41 0.92 2.48; Zn -1.48 2.61 -0.23; O 2.41 -1.88 0.44; O 0.03 -3.13 0.21; O 0.02 2.78 -1.49; O -0.32 1.32 2.86; O -2.84 1.37 0.49; O -2.41 -2.01 -0.93; O 1.35 -0.91 2.99; O 2.79 1.36 1.41; In -3.41 -0.25 -0.61", "its_own_atoms'_wavenumbers_cm⁻¹": [224, 128, 118], "formation_energy_eV": {"r²SCAN": -1.48, "HSE06": -1.29, "DD-PBE0": -1.72, "HISS": -1.71, "HSE06, relaxed": -1.3}, "of_which_the_images'_correction_in_r²SCAN_eV": 0.13, "to_add_for_a_free_energy_eV": {"against": "1 bar of Cl₂", "100 °C": 0.32}}], "note_on_the_runs": "A run of rough relaxations has up to four, with the time of all and the steps of the longest.", "run_times": ["rough r²SCAN relaxations of a search, in our DFT code, 14 runs (168 to 169 atoms): 59 to 1,378 s each on 4 vCPUs (AMD EPYC, Intel Xeon).", "relaxations with a learned potential, and not DFT (169 atoms): 7 s on one shared H100.", "r²SCAN relaxation and single point, in our DFT code, 3 runs (168 to 169 atoms): 182 to 210 s each on 8 vCPUs (AMD EPYC).", "single points in HSE06, DD-PBE0, HISS, with the search for lower states, in our DFT code (169 atoms): 70 s on one H100.", "HSE06 relaxation and single point, in our DFT code (169 atoms): 27 s on one H100.", "r²SCAN force constants by finite differences, in our DFT code, 2 runs (168 to 169 atoms): 160 to 258 s each on 8 vCPUs (AMD EPYC).", "the molecule Cl₂ in each method, with its modes, in our DFT code (2 atoms): 143 s on 8 vCPUs (AMD EPYC).", "single points in HSE06, DD-PBE0, HISS, with the search for lower states, in our DFT code (168 atoms): 38 s on one H200.", "HSE06 relaxation and single point, in our DFT code (168 atoms): 26 s on one H200.", "single points in r²SCAN, HSE06, DD-PBE0, HISS, with the search for lower states, in our DFT code (168 atoms): 125 s on one H200.", "single points in HSE06, with the search for lower states, in our DFT code (168 atoms): 37 s on one H200."]}